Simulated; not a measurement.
{"formula": "Cu4NiSi2S7", "space_group": "P1", "property": "lattice thermal conductivity", "of": {"temperature_K": 300}, "method": {"name": "the phonons' Boltzmann equation with three-phonon, four-phonon and isotope scattering but none by spins, and wave-like tunnelling between branches, on forces from r²SCAN", "program": "The DFT code, phono3py 4.13 and FourPhonon 1.3, with our own scripts for the force constants", "known_error": "In our test of r²SCAN near 300 K on 44 crystals that are bonded in three dimensions, it lay typically 13% above single crystals' measured values and 50% above polycrystals', and one in ten was off by a factor of 2. None of those was a metal or a magnet, or held hydrogen."}, "notes": ["The conductivity is a mean over directions, for the perfect lattice as it is at 0 K, whether or not that survives to this temperature.", "The force constants were fitted to the forces in 142 randomly displaced supercells, without the long-range forces of Born charges, for which the crystal's gap in r²SCAN is too narrow.", "The forces are those of the antiferromagnetic state that was calculated, at 0 K. Heat that the spins carry is left out, and so is their scattering of phonons. That scattering would lower the lattice's part, above all where the spins are disordered. In our test at 300 K, MnF₂, MnO and MnTe, and NiO and Fe₂O₃ with a U, came out at 0.7 to 1.4 times their measured conductivities, but Cr₂O₃ at 3.4 times.", "The strongest bonds set the cubic forces' share, which says little of a loosely held atom.", "The carriers' medians are weighted by the heat that each mode carries, and that of the free path needn't be the product of the other two. These medians follow whichever modes still carry the heat, so more scattering can raise them.", "Branches are counted from the lowest at each wavevector.", "The phonons' mesh has 567 wavevectors, and a listed mode's share of the heat is that of all its equivalent wavevectors together. The modes nearest Γ also stand for the longer waves that the mesh misses, so their shares, and those of the lowest frequencies, depend on the mesh.", "Tunnelling between branches is in the conductivity, and is left out of the shares of the heat and of the medians.", "The grains' walls are taken to scatter every phonon. The values by axis within one grain have the bulk crystal's tunnelling.", "This cell is nearly made up of copies of a smaller one, whose branches it folds together, so tunnelling's share isn't settled. In our test, on structures that a learned potential relaxed and with its forces, practically pure MgO, Si and AlN in cells of 16 to 64 atoms got 11 to 25% less conductivity than in their own cells, and up to 22% of it counted as tunnelling, against under 1%.", "An element's sites are numbered in the order in which the structure lists them.", "The heat capacity and the diffusivity too are the vibrations' alone.", "Wavevectors q are in the reciprocal axes of the conventional cell.", "The remaining notes are on the crystal's structure and ground state.", "r²SCAN can choose the wrong magnetic order, or give one to a crystal that really has none."], "caution": "The crystal's structure or ground state is in some doubt; see the notes after the results.", "values": {"conductivity_W_per_m_K": 5.2, "conductivity_by_axis_W_per_m_K": {"a": 5.4, "b": 5.1, "c": 5.2}, "principal_conductivities_W_per_m_K": [5.0, 5.1, 5.5], "isotopically_pure_conductivity_W_per_m_K": 5.2, "conductivity_in_100_nm_grains_W_per_m_K": 2.2, "conductivity_by_axis_within_one_100_nm_grain_W_per_m_K": {"a": 2.2, "b": 2.1, "c": 2.1}, "frequency_below_which_heat_is_carried_in_100_nm_grains_cm-1": {"50%": 48, "90%": 71}, "percent_of_heat_by_the_lowest_three_branches_in_100_nm_grains": 91, "lattice_thermal_diffusivity_mm2_per_s": 2.5, "isochoric_heat_capacity_MJ_per_m3_K": 2.08, "heat_carriers": {"median_free_path_nm": 160, "median_speed_km_per_s": 3.3, "median_lifetime_ps": 43, "percent_of_heat_capacity_that_carries_half_the_heat": 0.23}, "frequency_below_which_heat_is_carried_cm-1": {"50%": 37, "90%": 62}, "percent_of_heat_by_frequency_cm-1": {"0 to 20": 4, "20 to 30": 31, "30 to 40": 20, "40 to 50": 21, "50 to 60": 13, "60 to 70": 7, "over 70": 5}, "percent_of_heat_by_branch": {"1": 43, "2": 33, "3": 19, "4": 1, "5": 0, "6": 0, "7 to 42": 2}, "modes_that_carry_the_most_heat": [{"branch": 1, "at": "q = (0, 1/9, 0)", "equivalent_wavevectors": 2, "frequency_cm-1": 20, "speed_km_per_s": 3.5, "lifetime_ps": 180, "percent_of_heat": 4.6}, {"branch": 1, "at": "q = (0, 0, 1/7)", "equivalent_wavevectors": 2, "frequency_cm-1": 17, "speed_km_per_s": 3.5, "lifetime_ps": 180, "percent_of_heat": 4.1}, {"branch": 1, "at": "q = (1/9, 0, 0)", "equivalent_wavevectors": 2, "frequency_cm-1": 23, "speed_km_per_s": 3.5, "lifetime_ps": 120, "percent_of_heat": 3.4}, {"branch": 1, "at": "q = (1/9, −1/9, 0)", "equivalent_wavevectors": 2, "frequency_cm-1": 23, "speed_km_per_s": 3.5, "lifetime_ps": 110, "percent_of_heat": 3.3}, {"branch": 3, "at": "q = (0, 0, 1/7)", "equivalent_wavevectors": 2, "frequency_cm-1": 35, "speed_km_per_s": 5.7, "lifetime_ps": 50, "percent_of_heat": 3.0}, {"branch": 2, "at": "q = (0, 0, 1/7)", "equivalent_wavevectors": 2, "frequency_cm-1": 21, "speed_km_per_s": 3.5, "lifetime_ps": 130, "percent_of_heat": 3.0}, {"branch": 2, "at": "q = (1/9, 0, 0)", "equivalent_wavevectors": 2, "frequency_cm-1": 28, "speed_km_per_s": 3.6, "lifetime_ps": 96, "percent_of_heat": 2.9}, {"branch": 3, "at": "q = (0, 1/9, 0)", "equivalent_wavevectors": 2, "frequency_cm-1": 37, "speed_km_per_s": 5.5, "lifetime_ps": 46, "percent_of_heat": 2.8}], "heat_capacity_weighted_anharmonic_linewidth_percent_of_frequency": 2.6, "cubic_forces_at_classical_thermal_displacements_percent_of_harmonic": 20, "four_phonon_percent_of_heat_carrying_phonons_scattering": 13, "tunnelling_percent_of_conductivity": null}, "structure": {"cell": {"a": 5.259, "b": 6.297, "c": 8.149, "alpha": 97.34, "beta": 91.12, "gamma": 114.22}, "sites": [["Cu", "1a", 0, 0, 0], ["Cu", "1a", 0.13, 0.2935, 0.4271], ["Cu", "1a", 0.4179, 0.8525, 0.2955], ["Cu", "1a", 0.5774, 0.1567, 0.7214], ["Ni", "1a", 0.3073, 0.6054, 0.8704], ["Si", "1a", 0.7184, 0.4239, 0.1436], ["Si", "1a", 0.8825, 0.7225, 0.5755], ["S", "1a", 0.0859, 0.7016, 0.0808], ["S", "1a", 0.2361, 0.0014, 0.507], ["S", "1a", 0.4003, 0.3008, 0.9424], ["S", "1a", 0.5589, 0.5693, 0.3618], ["S", "1a", 0.6937, 0.8561, 0.7685], ["S", "1a", 0.8019, 0.1437, 0.2093], ["S", "1a", 0.9748, 0.4462, 0.6494]], "relaxed_in": "r²SCAN", "starting_structure": "a measured one from the Crystallography Open Database"}, "ground_state": {"method": "r²SCAN", "program": "dft", "energy_above_hull_meV_per_atom": 4, "magnetic_order": "antiferromagnetic"}, "notes_on_the_results": {"notes": ["The direction of the lowest principal value lies 33° from b.", "The conductivity would be 15% higher without four-phonon scattering, and unchanged in the relaxation-time approximation.", "Our own correction for the longest sound waves, which phono3py's mesh samples poorly, gives 22% of the conductivity.", "Tunnelling isn't calculated again for the mean values without four-phonon scattering, with one isotope of each element and in grains, but is held at 0.16 W/(m K).", "By the fitted force constants, the lowest optical mode at Γ is 78 cm⁻¹, with 75% of its kinetic energy on Cu (40% on Cu2 and 17% on Cu1) and 16% on S; and the lowest mode of the waves that double the cell, at q = (0, 0, 1/2), is 51 cm⁻¹, moving the atoms mostly along b, with 62% of its kinetic energy on Cu (24% on Cu3 and 24% on Cu2) and 30% on S.", "A separate calculation of its harmonic spectrum, by frozen waves, found no imaginary mode at its own wavevectors.", "The remaining notes are on the crystal's structure and ground state.", "The crystal's relaxation began in space group C2 with 14 atoms in the primitive cell, and didn't keep that symmetry.", "The pattern of the opposed spins is in doubt, since the order that was lowest in rougher runs seems to lack a change of structure by which the ground state gained.", "Calculated moments can open a gap as narrow as this crystal's in one that is really a metal, as r²SCAN's do in TaSe₂, though a real gap may also be wider."]}, "run_times": {"this_property": ["Drawing of randomly displaced supercells: 6 s on 4 vCPUs (AMD EPYC).", "r²SCAN single point, 144 runs (spin-polarised): from 1.7 min (84 atoms, 12 k-points) to 9.8 min (112 atoms, 18 k-points) on 16 vCPUs (AMD EPYC), summing to 10 h.", "r²SCAN single point, 2 runs (140 atoms, 24 k-points, spin-polarised): 6.1 to 6.5 min each on 32 vCPUs (AMD EPYC).", "phono3py and FourPhonon, phonon Boltzmann transport with three-phonon scattering and randomly sampled four-phonon processes, after a fit of force constants to given forces (14 atoms, 567 three-phonon q-points): 14 min on 32 vCPUs (AMD EPYC).", "Together these used 176 vCPU-hours."]}}